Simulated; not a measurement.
{"formula": "TlCuSe2", "space_group": "I-42d", "property": "electron–phonon coupling and superconductivity", "method": {"name": "An attempt at harmonic phonons and their coupling to the electrons by linear response in r²SCAN, without spin–orbit coupling", "program": "dft", "known_error": "In our tests, several metals that have been made had an imaginary phonon in PBEsol, and of the 48 that didn't, three had one in r²SCAN."}, "notes": ["The remaining notes are on the crystal's structure and ground state.", "r²SCAN puts Cu's and Ag's filled d levels too high, so such a compound's gap is typically 0.6 to 1.1 eV too narrow, and can close."], "values": {"electron_phonon_coupling_lambda": null, "superconducting_temperature_K": null}, "structure": {"cell": {"a": 5.891, "c": 11.845}, "sites": [["Tl", "4a", 0, 0, 0], ["Cu", "4b", 0, 0, 0.5], ["Se", "8d", 0.2961, 0.25, 0.125]], "relaxed_in": "r²SCAN", "starting_structure": "a measured one from the Crystallography Open Database"}, "ground_state": {"method": "r²SCAN", "program": "dft", "energy_above_hull_meV_per_atom": 0, "magnetic_order": "none"}, "notes_on_the_results": {"notes": ["No value is given. Its phonons are real at the calculated wavevectors but come out imaginary between them, as they do in a crystal that is nearly unstable, or on a mesh that is too coarse. One such is 0.6i meV, at q = (0.08, 0, 0) in the reciprocal axes of the cell that is given, which may be a real instability or the interpolation's fault. There were 2 runs, in which the phonons' mesh, the k-points and the Fermi surface's mesh stood for supercells of the following widths. At 12, 36 and 95 Å, some phonons came out imaginary between the calculated wavevectors. At 17, 33 and 100 Å, the run couldn't be completed. Spin–orbit coupling is left out, which may matter with Tl."]}, "run_times": {"this_property": ["r²SCAN single point, 2 runs (8 atoms): 6 s (75 k-points) and 19 s (432 k-points) on 4 vCPUs (AMD EPYC).", "r²SCAN relaxation (8 atoms, 200 k-points, 2 steps): 11 s on 4 vCPUs (AMD EPYC).", "r²SCAN DFPT electron–phonon coupling with its ground state, Boltzmann resistivity and Eliashberg equations, stopped early after an imaginary phonon (8 atoms, 243 k-points, 9-point q-mesh): 30 min on 60 vCPUs (AMD EPYC).", "r²SCAN DFPT electron–phonon coupling with its ground state, Boltzmann resistivity and Eliashberg equations, stopped by an error (8 atoms, 128 k-points, 16-point q-mesh): 91 min on 60 vCPUs (Intel Xeon).", "Together these used 121 vCPU-hours."]}}